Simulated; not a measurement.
{"formula": "Tb3CuAl3Ge2", "space_group": "P-62m", "property": "optical response and colour of a metal", "method": {"name": "r²SCAN", "program": "our DFT code", "known_error": "In our tests on 21 metals, its reflectance near 633 nm missed the measured one by 4 percentage points in the median, but by 19 to 28 in copper, TiN and AuAl₂, and in an earlier test by 38 in VN."}, "notes": ["The spectrum is that of independent particles, without local fields or spin–orbit coupling. The free electrons' damping isn't calculated, but taken as 0.1 eV. The transitions between bands are smeared by 0.1 eV, and their lifetimes, which would smooth peaks and dips, are left out.", "A reflectance is a flat surface's at normal incidence, and the colour is that of its mirror reflection in daylight. They and ε are means over polarisations. The film is free-standing and has that mean ε, and the sunlight is AM1.5G. The sphere is far smaller than the wavelength, and a value for a range is a mean over photon energy. The dip is the lowest clear local minimum from 390 to 750 nm, and its place is only rough.", "The 4f electrons of Tb are held in the core, so every transition from or to them is missing.", "The lowest plasmon is taken as the first energy at which ε₁ rises through zero with an ε₂ under 2, or under 5 if that zero is sharp. The strongest peak of energy loss can lie far higher. Over 8 eV ε₁ often grazes zero, so the plasmon can be many eV wide, and another zero could have counted. Its energy hasn't been tested against measurement.", "The remaining notes are on the crystal's structure and ground state.", "Tb is calculated as trivalent, with its 4f electrons held in the core, so their moment and levels are left out. Its PAW file is pslibrary's, regenerated with an added f projector that was set by agreement with VASP."], "values": {"unscreened_plasma_energy_of_free_electrons_eV": 3.43, "least_unscreened_plasma_energy_over_polarisations_eV": 2.95, "polarisation_of_plasmon_and_onset": "across c", "lowest_plasmon_eV": 15.16, "interband_onset_eV": null, "reflectance_percent": {"450 nm": 56, "550 nm": 51, "633 nm": 56, "650 nm": 56}, "permittivity_at_633_nm": {"ε1": 3.6, "ε2": 26}, "dip_in_reflectance": {"wavelength_nm": 530, "reflectance_percent": 50}, "interband_ε2": {"0.5 eV": 32, "0.75 eV": 15, "1 eV": 16, "1.25 eV": 21, "1.5 eV": 35, "2 eV": 25, "3 eV": 16, "5 eV": 7.7}, "colour_CIELAB": {"L*": 77, "a*": 5, "b*": -3, "C*": 5}, "sunlight_absorbed_by_an_opaque_piece_percent": 46, "daylight_through_a_10_nm_film_percent": 20, "width_of_hyperbolic_range_eV": 0.0, "absorption_of_a_small_sphere_in_water_um2_per_um3": {"400 to 700 nm": 12, "700 to 1350 nm": 3.4}, "mean_interband_ε2_from_800_to_2500_nm": 21}, "structure": {"cell": {"a": 6.994, "c": 4.176}, "sites": [["Tb", "3f", 0.4024, 0, 0], ["Cu", "1a", 0, 0, 0], ["Al", "3g", 0.7696, 0, 0.5], ["Ge", "2d", "1/3", "2/3", 0.5]], "relaxed_in": "r²SCAN", "starting_structure": "a calculated one from the Open Quantum Materials Database"}, "ground_state": {"method": "r²SCAN", "program": "our DFT code", "energy_above_hull_meV_per_atom": 0, "magnetic_order_without_4f_moments": "none"}, "notes_on_the_results": {"notes": ["The free electrons' plasma energy is 3.43 eV (3.6 across c and 3.0 along c). The plasmon is given for light polarised across c, where the crystal conducts best. That polarisation's ε₁ first rises through zero at 0.79 eV, but with an ε₂ of 16 that is too damped to count as a plasmon. The lowest zero that is sharp, or has little loss, is the plasmon at 15.16 eV.", "Up to 8 eV, the mean ε₂ of the transitions between bands has a local peak of 37 at 1.6 eV. For light polarised across c, the ε₂ of the transitions between bands is already over 1 at 0.3 eV, the lowest energy that is looked at, so no onset is given. A clear window, in which it stays under 1 just above the plasmon, is looked for only where the plasmon lies under 5 eV.", "At 633 nm, by axis, ε is 6.4 + 30i across c and −1.9 + 18i along c. Depending on the polarisation, it reflects 57% across c and 54% along c, a contrast of 3 points.", "The absorption of a small sphere of it in water has no strong, clear peak between 0.5 and 5 eV, but rises to 67 μm² per μm³ by 5 eV. The sphere's plasmon needs ε₁ near −3.5 and a small ε₂.", "From 2.60 eV to 3.93 eV, ε₁ is negative for one polarisation and positive for another, and that is the widest of several such stretches. But to count as hyperbolic it has to be larger in size than ε₂ in both, and no such range is 0.05 eV wide. Within that stretch it comes nearest at 3.00 eV, where ε is −5.8 + 18i across c and 4.1 + 12i along c."]}, "run_times": {"this_property": ["Our DFT code, r²SCAN single point with independent-particle optics (9 atoms, 539 k-points, 67 empty bands): 12 min on 4 vCPUs (AMD EPYC)."]}}